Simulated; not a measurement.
{"formula": "Mg4In3Bi4", "space_group": "Immm", "property": "orbital make-up of the electronic states", "method": {"name": "r²SCAN+rVV10, with Löwdin's projections of the states", "program": "our DFT code", "known_error": "In our tests on 61 crystals, our DFT code and VASP agreed within 0.05 eV on a centre and 1 point on a share nine times in ten, but another choice of orbitals often changes a share by 10 to 60% of itself, and typically moves a centre by 0.1 eV, or by 0.3 for an early metal's d and 0.7 for a metal's p."}, "notes": ["Our DFT code projects the states on free atoms' orbitals, made orthogonal by Löwdin's method, and our own script averages over energy, so counts and shares are approximate.", "A shell's centre is the mean energy of the middle 80% of its filled states, over all its element's atoms, and its marks are the means around their 10% and 90% points. Its count includes its share of the bonds, so a formally empty shell has one too.", "Energies are from the Fermi level, and states are counted down to −17 eV. A shell may have gaps between its marks, so its centre is a mean and needn't be a level. Weight in a distant band can pull a mark far out, and the centre too.", "Densities of states are of both spins, and are converged to about 5%, except beside narrow peaks and in dips. Those at the Fermi level are averaged over about 0.1 eV, so beside a steep edge they take in its tail.", "The rest of the states lies in shells that aren't named, such as most elements' outer s, or in no orbital, as between the atoms. Most metals' empty p shells aren't projected on, so their neighbours' counts and shares take in part of that weight.", "These states are calculated without spin–orbit coupling, which would split Bi 6p and In 5p."], "values": {"filled_shells": {"In 5s": {"electrons_per_atom": 1.7, "centre_eV": -4.77, "lower_mark_eV": -7.2, "upper_mark_eV": -1.3}, "In 5p": {"electrons_per_atom": 1.8, "centre_eV": null, "lower_mark_eV": null, "upper_mark_eV": -0.7}, "Bi 6s": {"electrons_per_atom": 1.8, "centre_eV": -11.32, "lower_mark_eV": -12.2, "upper_mark_eV": -7.1}, "Bi 6p": {"electrons_per_atom": 4.0, "centre_eV": -2.98, "lower_mark_eV": -5.7, "upper_mark_eV": -1.2}}, "states_at_the_fermi_level_per_eV_per_atom": 0.32, "mean_states_per_eV_per_atom_in_ranges_from_the_fermi_level": {"−1.5 to 0 eV": 0.28, "−0.3 to 0 eV": 0.22, "0 to 0.3 eV": 0.38, "0 to 1.5 eV": 0.47}, "shares_at_the_fermi_level_percent": {"In 5p": 42, "Bi 6p": 30, "Bi 6s": 6, "In 5s": 5, "the rest": 17}, "states_at_the_fermi_level_per_eV_per_atom_of_its_element": {"In 5s": 0.057, "In 5p": 0.49, "Bi 6s": 0.051, "Bi 6p": 0.27}}, "structure": {"cell": {"a": 4.641, "b": 7.64, "c": 17.32}, "sites": [["Mg", "8l", 0, 0.2558, 0.3263], ["In", "2a", 0, 0, 0], ["In", "4j", 0.5, 0, 0.403], ["Bi", "4h", 0, 0.2231, 0.5], ["Bi", "4i", 0, 0, 0.1969]], "relaxed_in": "r²SCAN+rVV10", "starting_structure": "a calculated one from the Alexandria database"}, "ground_state": {"method": "r²SCAN+rVV10", "program": "our DFT code", "energy_above_hull_meV_per_atom": 76, "magnetic_order": "none"}, "notes_on_the_results": {"notes": ["Part of In 5p lies far down, among the s bands, which pull its lower mark down to −10.8 eV, and can pull its centre too, which comes out at −3.62 eV, so neither is given as a value.", "Within 1.5 eV of the Fermi level the density of states, per eV and atom and averaged over about 0.1 eV, is highest (0.55) at the upper end of that range. Within 1.5 eV of the Fermi level it is lowest (0.14) at −0.35 eV."]}, "run_times": {"this_property": ["Our DFT code, r²SCAN+rVV10 single point with density of states (11 atoms, 8×8×8 k-mesh, 15×15×15 k-mesh for the density of states): 76 s on 16 vCPUs (AMD EPYC)."]}}